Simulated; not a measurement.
{"formula": "Pb8O3(B2O5)(BO3)2", "space_group": "Aea2", "property": "relaxed structure and formation energy", "method": {"name": "r²SCAN", "program": "dft", "known_error": "On oxides and halides in our tests, it missed measured formation enthalpies by 0.07 eV per atom and volumes by 1% on average. Its competing phases and elements may have used any of our builds. Put on one zero, their energies agreed within 0.13 meV per atom in nine of ten, but about one magnetic run in fifty ended in another state."}, "notes": ["A learned potential took the relaxation's first steps, and DFT finished it. No distortion of lower symmetry was looked for, except any that an order of spins or orbitals brings, so the crystal may be unstable against one.", "The values with spin–orbit coupling rest on a further run, with no atom moved. All the others leave it out. In our tests on four compounds of Pb, formation energies lay 0.12 eV per atom below measured enthalpies on average without the coupling, and 0.03 below with it.", "The hull is built from a list of measured and predicted phases of these elements, in the same method. Most of those were relaxed by a learned potential and then loosely by DFT, which in a few left the potential's cell as it was.", "Without spin–orbit coupling, which lowers free atoms of Tl, Pb, Bi and Po, the cohesive energy is too high.", "A label such as Pb1 counts that element's sites, in the structure's order.", "The formation energy is relative to fcc Pb, α-rhombohedral B and O₂ molecules.", "Our list of phases has no other structure of this formula, so none was compared.", "The gap in r²SCAN is typically 20 to 30% too narrow, by our tests.", "With spin–orbit coupling a gap in r²SCAN is usually too narrow, so it needn't be nearer the real one than the gap without."], "caution": "Some of these results are doubtful; see the notes after them.", "values": {"formation_energy_eV_per_atom": -1.81, "energy_above_hull_meV_per_atom": 0, "cohesive_energy_eV_per_atom": 5.16, "band_gap_eV": 3.0, "gap_is_direct": true, "least_direct_gap_eV": 3.0, "density_g_per_cm3": 7.52, "volume_Å3_per_atom": 16.35, "magnetic_order": "none", "formation_energy_with_spin_orbit_eV_per_atom": -1.725, "band_gap_with_spin_orbit_eV": 2.83, "least_direct_gap_with_spin_orbit_eV": 2.83, "dimensions_of_bonding": 3, "is_polar": true, "nearest_neighbours_Å": {"B–O": 1.36, "Pb–O": 2.21}, "neighbours": {"Pb1": "3 O (1 at 2.21, 1 at 2.23 and 1 at 2.28 Å) [PbO₃ trigonal pyramid]", "Pb2": "5 O at 2.29 to 2.63 Å [1 more O at 3.09 Å]", "Pb3": "5 O at 2.30 to 2.58 Å", "Pb4": "5 O (3 at 2.27 to 2.32 and 2 at 2.82 to 2.93 Å) [PbO₃ trigonal pyramid; 1 more O at 3.04 Å]", "B1 and B2": "3 O at 1.36 to 1.40 Å", "O1": "2 B at 1.40 Å (124° apart)", "O2": "4 Pb (2 at 2.21 and 2 at 2.62 Å, the nearest two 113° apart)", "O3": "1 B at 1.36 Å and 2 Pb at 2.23 and 2.53 Å", "O4, O6 and O7": "1 B at 1.36 to 1.38 Å and 2 Pb at 2.31 to 2.58 Å", "O5": "4 Pb at 2.27 to 2.30 Å", "O8": "1 B at 1.38 Å and 4 Pb at 2.38 to 2.93 Å"}, "shortest_distances_of_other_pairs_Å": {"Pb–B": 2.97, "Pb–Pb": 3.6}, "lowest_mixture_of_other_formulas": [{"formula": "Pb2B2O5", "space_group": "P1", "share_of_atoms": 0.692, "formation_energy_eV_per_atom": -2.056, "structure_is_from": "the Materials Project"}, {"formula": "PbO", "space_group": "P4/nmm", "share_of_atoms": 0.308, "formation_energy_eV_per_atom": -1.248, "structure_is_from": "the Materials Project"}], "energy_above_that_mixture_meV_per_atom": -2}, "measured": ["Measured at an unlisted temperature: a = 15.460 Å, b = 10.805 Å and c = 9.945 Å (Yu et al., Journal of Materials Chemistry, 2011; COD 7207302). The relaxed volume is 2.4% larger. In the measured cell, the relaxed fractional coordinates put every atom within 0.09 Å of its measured place.", "Measured: volume 15.97 Å³/atom (296 K, diffraction)."], "structure": {"cell": {"a": 15.504, "b": 10.908, "c": 10.054}, "sites": [["Pb", "8b", 0.0809, 0.1235, 0], ["Pb", "8b", 0.1178, 0.4528, 0.1994], ["Pb", "8b", 0.124, 0.3038, 0.6953], ["Pb", "8b", 0.1987, 0.1266, 0.3659], ["B", "8b", 0.0093, 0.1129, 0.4587], ["B", "8b", 0.2449, 0.3769, 0.9601], ["O", "4a", 0, 0, 0.3936], ["O", "4a", 0, 0, 0.8788], ["O", "8b", 0.0284, 0.2889, 0.8986], ["O", "8b", 0.0563, 0.12, 0.5729], ["O", "8b", 0.1598, 0.1275, 0.8084], ["O", "8b", 0.2331, 0.4855, 0.0287], ["O", "8b", 0.2389, 0.2685, 0.5265], ["O", "8b", 0.2421, 0.3791, 0.823]], "relaxed_in": "r²SCAN", "before_relaxation": {"source": "a measured one from the Crystallography Open Database", "space_group": "Aea2", "cell": {"a": 15.46, "b": 10.805, "c": 9.945}, "sites": [["Pb", "8b", 0.0821, 0.1243, 0], ["Pb", "8b", 0.1179, 0.4508, 0.1968], ["Pb", "8b", 0.1228, 0.3038, 0.6905], ["Pb", "8b", 0.1995, 0.1266, 0.36], ["B", "8b", 0.0065, 0.1103, 0.4559], ["B", "8b", 0.2453, 0.3793, 0.9621], ["O", "4a", 0, 0, 0.382], ["O", "4a", 0, 0, 0.8792], ["O", "8b", 0.0306, 0.2913, 0.897], ["O", "8b", 0.0547, 0.1189, 0.5729], ["O", "8b", 0.1575, 0.1271, 0.8043], ["O", "8b", 0.2362, 0.4864, 0.0272], ["O", "8b", 0.2376, 0.2679, 0.5241], ["O", "8b", 0.2417, 0.3793, 0.8161]]}}, "notes_on_the_results": {"notes": ["Through its 3 to 5 O, each Pb shares edges with 2 to 3 Pb and 0 to 2 B, and corners with 3 to 7 Pb (Pb–O–Pb 93 to 162°) and 0 to 4 B. Through its 3 O, B1 shares corners with 4 Pb and 1 B (B–O–B 124°). Through its 3 O, B2 shares edges with 2 Pb, and corners with 4 Pb.", "The relaxed crystal is itself among the listed phases, one from the Materials Project, and the Materials Project or the COD lists a sample in its space group.", "No moments survive from a start with parallel spins.", "The band gap is direct, at Γ.", "Its band edges weren't searched for again with spin–orbit coupling, so its gap with that may be too wide."]}, "run_times": {"relaxation_and_ground_state": ["The learned potential PET-MAD, first guess at the structure, which DFT may not use (52 atoms): 15 s on 4 vCPUs (AMD EPYC).", "r²SCAN single point, 2 runs (52 atoms): 19 s (16 k-points, spin-polarised) and 26 s (48 k-points) on 16 vCPUs (AMD EPYC).", "r²SCAN single point (52 atoms, 8 k-points): 26 s on 4 vCPUs (AMD EPYC).", "r²SCAN relaxation (52 atoms, 16 k-points, 7 steps): 30 s on 16 vCPUs (AMD EPYC).", "r²SCAN single point with band energies, 2 runs (52 atoms, 16 k-points): 15 s (bands at 4 k-points) and 28 s (bands at 20 k-points) on 16 vCPUs (AMD EPYC).", "r²SCAN+SOC single point with band energies (52 atoms, 8 k-points, bands at 9 k-points): 84 s on 16 vCPUs (AMD EPYC).", "Together these used 57 vCPU-minutes."]}}